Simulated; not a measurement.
{"property": "hyperfine couplings of a paramagnetic defect, as ESR and ENDOR would see them", "host": "orthorhombic Si₂N₂O", "formula": "Si2N2O", "defect": "O on a site of N next to a vacancy of Si", "symbol": "O_N–v_Si", "charge": -2, "spin_S": "1/2", "method": "Every coupling is calculated by DFT, and not measured, in the plane-wave PAW program VASP 6.6.1 (a patched build), with the tensors as in Szász, Hornos, Marsman and Gali (Phys. Rev. B 88, 075202). Each is under its method's name: the screened hybrid HSE06; DD-PBE0, an unscreened hybrid with a share of 1/ε∞ = 0.311 of exact exchange (with ε∞ from r²SCAN in our DFT code); the meta-GGA r²SCAN; or the GGA PBEsol. With less exact exchange a trapped carrier tends to spread further. The cell has 160 sites, on r²SCAN's lattice from our DFT code, with the Γ point alone, a cutoff of 400 eV and the PAW files N, O and Si_GW. The starting structure and the spin came from an earlier search over sites, shapes and spins, in r²SCAN and HSE06 in our DFT code. HSE06 relaxed it at that spin, aiming at forces under 0.05 eV/Å. Each method was then made self-consistent at that one structure and spin, from HSE06's orbitals. The contact term includes VASP's perturbative term for the core's polarisation at N and O, which VASP finds with a GGA's potential in every method. It leaves out the frozen core's polarisation at Si. The calculation is scalar-relativistic, with no spin–orbit coupling, and so has no g shift and no orbital term. It has no vibrations either. Nuclear spins, moments and abundances are from EasySpin's table, after Stone (IAEA INDC(NDS)-0658 and 0650).", "lab_check": "For nuclei other than transition-metal guests' own, the method passed its check against 73 measured couplings of 45 centres: HSE06's median error in a coupling's size was 7%, with 65 within 30%. DD-PBE0's was 7%, r²SCAN's 10% and PBEsol's 19%. HSE06's median error in 16 measured quadrupole couplings' sizes was 8%, and 58 of 71 centres had the point group of their source's model. Signs weren't checked, and many of the measured values were read from abstracts or from others' tables. Another 8 measured centres have no finished calculation.", "known_error": "In tests in HSE06 on a few centres, the largest coupling of the atom with the most spin changed by up to 7% in a cell twice as large (5 centres, in SiC, AlN, Si₃N₄ and HfO₂), by up to 3% with a higher cutoff and finer grids (9 centres), and by under 1% when relaxed further (10). In the first two of those tests, weaker couplings changed by up to 11% and 6%. All of those were at the Γ point. For five more centres in smaller cells of InGaZnO₄, In₂O₃ and ZnO, three of them at a mean-value point, the higher cutoff and finer grids changed none by over 4%. In narrower gaps the spin reaches further, and the errors are larger: for Se⁺ in Si, in PBEsol, 512 sites on a mesh changed the nearest Si's coupling by about 20%, and a weaker one by over a factor of two. Each PAW file was tested on a few small radicals or free ions, against all-electron X2C in PySCF in the same functional, with the coupling's operator by our own code. Each isotope below has VASP's error in a for the worst test with s-like spin, and for the worst with pure p or d spin, whose a comes from polarisation alone, where there was such a test. Those errors are percentages of the all-electron HSE06 value, and a positive one lies on the side away from zero. With p or d spin, much of r²SCAN's and PBEsol's difference from HSE06 in a is this error in the core's treatment, so b and the atoms' spins compare the functionals more fairly. The field gradients weren't tested in that way. Quadrupole couplings of B, Zn, Ga, Ge and In may be somewhat off. Searching 61 defects again, with three times the random moves, found a lower state at 7 of their 183 stable charges (4%).", "definitions": "Couplings are for H = S·A·I, with the state's whole spin S, and include the sign of the isotope's magnetic moment. The isotropic part a is the contact term. The axial part b is half of the dipolar principal value of largest size, so an axial tensor has a + 2b along its axis and a − b across it. At g = 2, 28.0 MHz splits a line by 1 mT. Vzz is the electric field gradient's principal value of largest size, and η is |Vxx − Vyy|/|Vzz|. In the methods other than HSE06, b and Vzz are from the principal values whose axes lie nearest to HSE06's. An atom's spin is the net spin, in electrons, of all the space that is nearer to it than to any other atom, so a vacancy's is shared among its neighbours. The parts by angular momentum are those within its PAW sphere, which misses much of a diffuse orbital and can take in some of a neighbour's. Places are in Å from the defect's middle. They and the axes are in the Cartesian frame of the primitive cell below. A small v is a vacancy.", "structure_in_HSE06": {"in_words": "One Si lies between the sites, with 2 O at 1.65 to 1.67 Å and 2 N at 1.66 to 1.75 Å. One O lies 0.30 Å from a 3-fold site of N, with 2 Si at 1.62 Å. A 4-fold site of Si is empty, 2.04 Å from the Si and 2.02 Å from the O. A 4-fold site of Si is empty, 1.24 Å from the Si and 3.67 Å from the O. The two empty sites are 2.94 Å apart. Those two atoms are 3.01 Å apart. A host's atom between the sites, with an empty site beside it, has sometimes just swung aside, with its bonds whole.", "atoms_as_element_x_y_z_spin": ["Si 0.75 0.57 0.49 0.01", "O -0.99 -1.72 -0.41 0.00", "Si -1.20 -1.46 1.17 0.00", "Si -1.21 -3.08 -1.26 0.00", "O 1.76 1.59 1.30 0.00", "N -0.31 1.24 -0.59 0.68", "O 1.75 -0.38 -0.44 0.01", "N -0.07 -0.33 1.76 0.00", "N -0.20 -0.08 -2.98 0.18", "N -0.96 2.65 1.90 0.06"]}, "spin_on_all_atoms_by_element": {"HSE06": {"N": 0.96, "O": 0.01, "Si": 0.03}, "DD-PBE0": {"N": 0.96, "O": 0.01, "Si": 0.03}, "r²SCAN": {"N": 0.96, "O": 0.01, "Si": 0.03}, "PBEsol": {"N": 0.93, "O": 0.02, "Si": 0.05}}, "isotopes": {"²⁹Si": {"I": "1/2", "γ/2π_MHz/T": -8.465, "natural_abundance_percent": 4.6832, "tests_on_radicals": {"with s-like spin": {"all_electron_a_in_HSE06_MHz": -416, "VASP's_error_percent": {"HSE06": 1, "r²SCAN": -5, "PBEsol": 2}}, "with pure p spin": {"all_electron_a_in_HSE06_MHz": -145, "VASP's_error_percent": {"HSE06": 3, "r²SCAN": -15, "PBEsol": 8}}, "VASP's_error_in_b_in_HSE06_percent": -1}}, "¹⁷O": {"I": "5/2", "γ/2π_MHz/T": -5.774, "Q_barn": -0.0256, "natural_abundance_percent": 0.038, "tests_on_radicals": {"with s-like spin": {"all_electron_a_in_HSE06_MHz": -275, "VASP's_error_percent": {"HSE06": 3, "r²SCAN": 15, "PBEsol": 6}}, "with pure p spin": {"all_electron_a_in_HSE06_MHz": -58.8, "VASP's_error_percent": {"HSE06": 5, "r²SCAN": 69, "PBEsol": 19}}, "VASP's_error_in_b_in_HSE06_percent": 2}}, "¹⁴N": {"I": "1", "γ/2π_MHz/T": 3.078, "Q_barn": 0.02044, "natural_abundance_percent": 99.632, "tests_on_radicals": {"with s-like spin": {"all_electron_a_in_HSE06_MHz": 127, "VASP's_error_percent": {"HSE06": 2, "r²SCAN": 13, "PBEsol": 5}}, "with pure p spin": {"all_electron_a_in_HSE06_MHz": 26.2, "VASP's_error_percent": {"HSE06": 6, "r²SCAN": 67, "PBEsol": 22}}, "VASP's_error_in_b_in_HSE06_percent": 3}}}, "about_the_shells": "No symmetry was imposed on the runs. The approximate point group has those of the crystal's operations that keep the nearby atoms within 0.07 Å (0.2 Å in a flexible network, if its bonds match), and the main spins and their couplings within 15%, in HSE06 or on a mesh if one was run. Spins and tensors are averaged over it, since the supercell and its k-point often have less symmetry than the defect. Where they split like nuclei by more than that, the group found is too low. A shell is the nuclei of one element that lie about as far from the defect's middle and whose principal values match within about 5% of the largest, by symmetry or by chance. Its values are their mean, and its place, neighbours and axis are those of one of them. Only the defect's own atoms, those with the most spin and the most strongly coupled are given, and none that lies nearly as close to the defect's image in the next cell. The values are for one frozen structure, whose spin can be gathered on fewer atoms than ESR finds. A real centre that hops or tunnels between like distortions shows their average, and one on another of the host's sites may differ.", "approximate_point_group": "C1", "shells": [{"nucleus": "²⁹Si", "count": 1, "role": "the defect's own", "place_Å": "0.75 0.57 0.49", "from_the_nearest_atom_with_the_most_spin_Å": 1.66, "neighbours": "2 O at 1.65 to 1.67 Å and 2 N at 1.66 to 1.75 Å", "spin_on_each_atom": {"HSE06": 0.01, "DD-PBE0": 0.01, "r²SCAN": 0.007, "PBEsol": 0.011}, "spin_in_its_sphere_in_HSE06": {"s": -0.002, "p": -0.002, "d": 0.008}, "isotropic_a_MHz": {"HSE06": 21.9, "DD-PBE0": 24.2, "r²SCAN": 23.4, "PBEsol": 13.7}, "axial_b_MHz": {"HSE06": -2.54, "DD-PBE0": -2.63, "r²SCAN": -2.37, "PBEsol": -2.25}, "principal_values_in_HSE06_MHz": [24.9, 24.1, 16.9], "axis_of_b_in_HSE06": "-0.60 0.79 0.13"}, {"nucleus": "¹⁷O", "count": 1, "role": "the defect's own", "place_Å": "-0.99 -1.72 -0.41", "from_the_nearest_atom_with_the_most_spin_Å": 3.04, "neighbours": "2 Si at 1.62 Å", "spin_on_each_atom": {"HSE06": -0.001, "DD-PBE0": -0.001, "r²SCAN": -0.001, "PBEsol": 0.0}, "isotropic_a_MHz": {"HSE06": 2.01, "DD-PBE0": 2.0, "r²SCAN": 2.08, "PBEsol": 1.66}, "core's_part_of_a_in_HSE06_MHz": 0.01, "axial_b_MHz": {"HSE06": -0.24, "DD-PBE0": -0.26, "r²SCAN": -0.2, "PBEsol": -0.17}, "principal_values_in_HSE06_MHz": [2.34, 2.16, 1.53], "axis_of_b_in_HSE06": "0.31 0.95 -0.02", "quadrupole_coupling_eQVzz/h_MHz": {"HSE06": -4.94, "DD-PBE0": -4.98, "r²SCAN": -4.75, "PBEsol": -4.68}, "η_in_HSE06": 0.33}, {"nucleus": "¹⁴N", "count": 1, "role": "the one with the most spin in HSE06", "place_Å": "-0.31 1.24 -0.59", "neighbours": "2 Si at 1.66 Å", "spin_on_each_atom": {"HSE06": 0.676, "DD-PBE0": 0.712, "r²SCAN": 0.636, "PBEsol": 0.541}, "spin_in_its_sphere_in_HSE06": {"s": 0.022, "p": 0.452}, "isotropic_a_MHz": {"HSE06": 39.7, "DD-PBE0": 42.4, "r²SCAN": 54.9, "PBEsol": 27.2}, "core's_part_of_a_in_HSE06_MHz": -32.4, "axial_b_MHz": {"HSE06": 32.8, "DD-PBE0": 34.4, "r²SCAN": 31.6, "PBEsol": 26.0}, "principal_values_in_HSE06_MHz": [105, 7.64, 6.2], "axis_of_b_in_HSE06": "-0.22 0.54 0.81", "quadrupole_coupling_eQVzz/h_MHz": {"HSE06": 4.44, "DD-PBE0": 4.73, "r²SCAN": 4.07, "PBEsol": 3.32}, "η_in_HSE06": 0.81}, {"nucleus": "¹⁴N", "count": 1, "place_Å": "-0.20 -0.08 -2.98", "from_the_nearest_atom_with_the_most_spin_Å": 2.73, "neighbours": "2 Si at 1.64 Å", "spin_on_each_atom": {"HSE06": 0.185, "DD-PBE0": 0.163, "r²SCAN": 0.204, "PBEsol": 0.237}, "spin_in_its_sphere_in_HSE06": {"s": 0.015, "p": 0.126}, "isotropic_a_MHz": {"HSE06": 37.2, "DD-PBE0": 36.2, "r²SCAN": 41.7, "PBEsol": 36.3}, "core's_part_of_a_in_HSE06_MHz": -8.5, "axial_b_MHz": {"HSE06": 9.07, "DD-PBE0": 8.12, "r²SCAN": 9.91, "PBEsol": 10.9}, "principal_values_in_HSE06_MHz": [55.3, 28.3, 27.9], "axis_of_b_in_HSE06": "-0.15 0.23 0.96", "quadrupole_coupling_eQVzz/h_MHz": {"HSE06": -1.4, "DD-PBE0": -1.3, "r²SCAN": -1.39, "PBEsol": -1.58}, "η_in_HSE06": 0.52}, {"nucleus": "²⁹Si", "count": 1, "place_Å": "-1.17 2.50 -1.26", "from_the_nearest_atom_with_the_most_spin_Å": 1.66, "neighbours": "1 O at 1.63 Å and 3 N at 1.66 to 1.73 Å", "spin_on_each_atom": {"HSE06": 0.008, "DD-PBE0": 0.008, "r²SCAN": 0.005, "PBEsol": 0.01}, "spin_in_its_sphere_in_HSE06": {"s": -0.003, "p": -0.004, "d": 0.009}, "isotropic_a_MHz": {"HSE06": 25.7, "DD-PBE0": 27.8, "r²SCAN": 26.5, "PBEsol": 16.8}, "axial_b_MHz": {"HSE06": -1.82, "DD-PBE0": -1.92, "r²SCAN": -1.68, "PBEsol": -1.61}, "principal_values_in_HSE06_MHz": [27.8, 27.3, 22.1], "axis_of_b_in_HSE06": "0.20 -0.24 0.95"}, {"nucleus": "¹⁴N", "count": 1, "place_Å": "-0.96 2.65 1.90", "from_the_nearest_atom_with_the_most_spin_Å": 2.93, "neighbours": "2 Si at 1.63 to 1.64 Å", "spin_on_each_atom": {"HSE06": 0.058, "DD-PBE0": 0.052, "r²SCAN": 0.069, "PBEsol": 0.089}, "spin_in_its_sphere_in_HSE06": {"s": 0.007, "p": 0.039}, "isotropic_a_MHz": {"HSE06": 19.3, "DD-PBE0": 18.7, "r²SCAN": 22.5, "PBEsol": 22.8}, "core's_part_of_a_in_HSE06_MHz": -2.43, "axial_b_MHz": {"HSE06": 2.82, "DD-PBE0": 2.58, "r²SCAN": 3.3, "PBEsol": 3.95}, "principal_values_in_HSE06_MHz": [25.0, 16.6, 16.5], "axis_of_b_in_HSE06": "-0.21 0.70 0.68", "quadrupole_coupling_eQVzz/h_MHz": {"HSE06": -1.21, "DD-PBE0": -1.2, "r²SCAN": -1.17, "PBEsol": -1.26}, "η_in_HSE06": 0.43}, {"nucleus": "²⁹Si", "count": 1, "place_Å": "0.11 1.38 -3.64", "from_the_nearest_atom_with_the_most_spin_Å": 3.08, "neighbours": "3 N at 1.64 to 1.77 Å and 1 O at 1.65 Å", "spin_on_each_atom": {"HSE06": -0.003, "DD-PBE0": -0.003, "r²SCAN": -0.002, "PBEsol": 0.002}, "spin_in_its_sphere_in_HSE06": {"s": -0.001, "p": -0.001, "d": 0.001}, "isotropic_a_MHz": {"HSE06": 10.3, "DD-PBE0": 9.59, "r²SCAN": 11.8, "PBEsol": 11.4}, "axial_b_MHz": {"HSE06": 0.51, "DD-PBE0": 0.47, "r²SCAN": 0.57, "PBEsol": 0.73}, "principal_values_in_HSE06_MHz": [11.4, 10.1, 9.58], "axis_of_b_in_HSE06": "0.95 0.11 0.29"}, {"nucleus": "¹⁷O", "count": 1, "place_Å": "1.75 -0.38 -0.44", "from_the_nearest_atom_with_the_most_spin_Å": 2.63, "neighbours": "2 Si at 1.63 to 1.67 Å", "spin_on_each_atom": {"HSE06": 0.009, "DD-PBE0": 0.009, "r²SCAN": 0.009, "PBEsol": 0.01}, "spin_in_its_sphere_in_HSE06": {"p": 0.008}, "isotropic_a_MHz": {"HSE06": -2.18, "DD-PBE0": -2.47, "r²SCAN": -2.34, "PBEsol": -1.93}, "core's_part_of_a_in_HSE06_MHz": 1.37, "axial_b_MHz": {"HSE06": -2.08, "DD-PBE0": -2.1, "r²SCAN": -2.19, "PBEsol": -2.08}, "principal_values_in_HSE06_MHz": [-6.34, -0.17, -0.03], "axis_of_b_in_HSE06": "0.74 -0.58 0.34", "quadrupole_coupling_eQVzz/h_MHz": {"HSE06": -5.95, "DD-PBE0": -5.99, "r²SCAN": -5.76, "PBEsol": -5.63}, "η_in_HSE06": 0.12}], "agreement_between_methods": {"about": "Each is against HSE06. The overlap is 1 − Σ|s − s′|/Σ(|s| + |s′|) over all atoms, and is 1 where their spins are the same. The counts and the mean are over the shells above that have a principal value of 5 MHz or more in HSE06, and the mean is of the changes' sizes, in the principal value whose axis lies nearest to that of HSE06's largest.", "DD-PBE0": {"overlap_of_the_atoms'_spins": 0.96, "shells_with_the_same_sign_of_a": "7 of 7", "same_strongest_shell": true, "mean_change_in_the_largest_principal_value_percent": 6}, "r²SCAN": {"overlap_of_the_atoms'_spins": 0.96, "shells_with_the_same_sign_of_a": "7 of 7", "same_strongest_shell": true, "mean_change_in_the_largest_principal_value_percent": 9}, "PBEsol": {"overlap_of_the_atoms'_spins": 0.87, "shells_with_the_same_sign_of_a": "7 of 7", "same_strongest_shell": true, "mean_change_in_the_largest_principal_value_percent": 19}}, "host_crystal": {"space_group": "Cmc2_1", "primitive_cell_Å": ["0.0000 0.0000 4.8559", "4.4423 2.7505 0.0000", "-4.4423 2.7505 0.0000"], "supercell_matrix": [[-2, 2, 1], [-2, -2, -1], [0, -2, 1]], "nearest_image_Å": 13.5}, "run_times": ["a rough start in PBEsol or PBEsol+U, an HSE06 relaxation, and the couplings in HSE06 and then in the three other methods, in VASP (159 atoms): 3,808 s on 16 vCPUs (AMD EPYC)."]}